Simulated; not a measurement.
{"formula": "Cs2TlAcBr6", "space_group": "P2_1/c", "property": "relaxed structure and formation energy", "method": {"name": "r²SCAN+rVV10", "program": "our DFT code", "known_error": "On compounds with a large volume per atom in our tests, it missed measured formation enthalpies by 0.06 eV per atom and volumes by 1.7% on average."}, "notes": ["The values with spin–orbit coupling rest on a further run, with no atom moved. All the others leave it out. In our tests on six compounds, our DFT code and VASP differed by 0.01 eV per atom on average in the coupling's effect on the formation energy.", "The hull is built from a list of measured and predicted phases of these elements, in the same method. Most of those were relaxed by a learned potential and then loosely by DFT, which in a few left the potential's cell as it was.", "Without spin–orbit coupling, which lowers free atoms of Tl, Pb, Bi and Po, the cohesive energy is too high.", "A label such as Br1 counts that element's sites, in the structure's order.", "The formation energy is relative to bcc Cs, hcp Tl, fcc Ac and solid Br₂.", "Our list of phases has no other structure of this formula, so none was compared.", "Actinium has no stable isotope, so this crystal is radioactive.", "Without spin–orbit coupling, the gap in r²SCAN+rVV10 of a halide of Tl or Pb is typically about 10% too narrow.", "With spin–orbit coupling a gap in r²SCAN+rVV10 is usually too narrow, so it needn't be nearer the real one than the gap without."], "values": {"formation_energy_eV_per_atom": -1.936, "energy_above_hull_meV_per_atom": 59, "cohesive_energy_eV_per_atom": 3.6, "band_gap_eV": 4.26, "gap_is_direct": false, "least_direct_gap_eV": 4.31, "density_g_per_cm3": 4.64, "volume_Å3_per_atom": 42.09, "magnetic_order": "none", "formation_energy_with_spin_orbit_eV_per_atom": -1.916, "band_gap_with_spin_orbit_eV": 3.84, "least_direct_gap_with_spin_orbit_eV": 3.9, "dimensions_of_bonding": 3, "is_polar": false, "nearest_neighbours_Å": {"Ac–Br": 3.02, "Tl–Br": 3.22, "Cs–Br": 3.6}, "neighbours": {"Cs": "8 Br at 3.60 to 4.12 Å [1 more Br at 4.54 Å]", "Tl": "6 Br (2 at 3.22, 2 at 3.25 and 2 at 3.29 Å) [TlBr₆ octahedron, angles 82 to 98°]", "Ac": "6 Br (2 at 3.02 and 4 at 3.03 Å) [AcBr₆ octahedron]", "Br1": "1 Ac at 3.03 Å, 1 Tl at 3.29 Å and 3 Cs (1 at 3.61, 1 at 3.83 and 1 at 3.99 Å)", "Br2": "1 Ac at 3.03 Å, 1 Tl at 3.25 Å and 3 Cs (1 at 3.63, 1 at 3.85 and 1 at 4.12 Å)", "Br3": "1 Ac at 3.02 Å, 1 Tl at 3.22 Å and 2 Cs at 3.60 Å"}, "lowest_mixture_of_other_formulas": [{"formula": "Cs2AcBr5", "space_group": "Pnma", "share_of_atoms": 0.8, "formation_energy_eV_per_atom": -2.255, "structure_is_by_analogy": true}, {"formula": "TlBr", "space_group": "Pm-3m", "share_of_atoms": 0.2, "formation_energy_eV_per_atom": -0.954, "structure_is_from": "the Materials Project"}], "energy_above_that_mixture_meV_per_atom": 59}, "structure": {"cell": {"a": 7.842, "b": 8.976, "c": 14.06, "beta": 121.71}, "sites": [["Cs", "4e", 0.2089, 0.0907, 0.7528], ["Tl", "2a", 0, 0, 0], ["Ac", "2d", 0.5, 0, 0.5], ["Br", "4e", 0.1316, 0.1727, 0.4537], ["Br", "4e", 0.2842, 0.7038, 0.4482], ["Br", "4e", 0.3616, 0.0298, 0.2562]], "relaxed_in": "r²SCAN+rVV10", "before_relaxation": {"source": "a calculated one from the Alexandria database", "space_group": "P2_1/c", "cell": {"a": 8.468, "b": 8.931, "c": 14.704, "beta": 124.23}, "sites": [["Cs", "4e", 0.2229, 0.0692, 0.7473], ["Tl", "2a", 0, 0, 0], ["Ac", "2d", 0.5, 0, 0.5], ["Br", "4e", 0.1608, 0.1891, 0.45], ["Br", "4e", 0.2586, 0.7176, 0.4428], ["Br", "4e", 0.3666, 0.0361, 0.2613]]}}, "notes_on_the_results": {"notes": ["DFT reaches this structure both by itself and after a learned potential has taken the relaxation's first steps. No distortion of lower symmetry was looked for, except any that an order of spins or orbitals brings, so the crystal may be unstable against one.", "Through its 6 Br, Tl shares corners with 6 Ac. Through its 6 Br, Ac shares corners with 6 Tl. That count leaves out Cs.", "No moments survive from a start with parallel spins.", "The band gap is indirect, from the zone-boundary point k = (0, 0.5, 0.5) to the zone-boundary point k = (0.5, 0, 0). The least direct gap lies at the zone-boundary point k = (0.5, 0, 0). Here k is in the reciprocal axes of the conventional cell."]}, "run_times": {"relaxation_and_ground_state": ["The learned potential PET-MAD, first guess at the structure, which DFT may not use (20 atoms): 18 s on 4 vCPUs (Intel Xeon).", "Our DFT code, r²SCAN+rVV10 single point, 2 runs (20 atoms, 12 k-points, spin-polarised): 40 to 43 s each on 16 vCPUs (Intel Xeon).", "Our DFT code, r²SCAN+rVV10 single point (20 atoms, 8 k-points): 64 s on 4 vCPUs (Intel Xeon).", "Our DFT code, r²SCAN+rVV10 relaxation, 4 runs (20 atoms): from 54 s (48 k-points, 2 steps) to 3.7 min (12 k-points, 19 steps) on 16 vCPUs, summing to 7.0 min.", "Our DFT code, r²SCAN+rVV10 single point with band energies, 2 runs (20 atoms, 12 k-points): 50 s (bands at 32 k-points) and 60 s (bands at 56 k-points) on 16 vCPUs (Intel Xeon).", "Our DFT code, r²SCAN+rVV10+SOC single point with band energies, 2 runs (20 atoms, 8 k-points): 77 s (bands at 9 k-points) and 50 min (with a search for the band edges over many further k-points) on 16 vCPUs.", "Together these used 16 vCPU-hours."]}}